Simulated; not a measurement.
{"formula": "Sc2Te5O13", "space_group": "P-1", "property": "lattice thermal conductivity", "of": {"temperature_K": 300}, "method": {"name": "the phonons' Boltzmann equation with three-phonon, four-phonon and isotope scattering, and wave-like tunnelling between branches, on forces from r²SCAN+rVV10", "program": "The DFT code, phono3py 4.13 and FourPhonon 1.3, with our own scripts for the force constants", "known_error": "In our test of r²SCAN near 300 K on 44 crystals that are bonded in three dimensions, it lay typically 13% above single crystals' measured values and 50% above polycrystals', and one in ten was off by a factor of 2."}, "notes": ["The crystal is taken as perfectly ordered, and any mixing of its elements on one kind of site, as in a solid solution, would usually lower the conductivity, and greatly if their masses differ widely.", "The conductivity is a mean over directions, for the perfect lattice as it is at 0 K, whether or not that survives to this temperature.", "The force constants were fitted to the forces in 142 randomly displaced supercells, with Born charges found by perturbation theory with r²SCAN.", "The strongest bonds set the cubic forces' share, which says little of a loosely held atom.", "The carriers' medians are weighted by the heat that each mode carries, and that of the free path needn't be the product of the other two. These medians follow whichever modes still carry the heat, so more scattering can raise them.", "Branches are counted from the lowest at each wavevector.", "The phonons' mesh has 105 wavevectors, and a listed mode's share of the heat is that of all its equivalent wavevectors together. The modes nearest Γ also stand for the longer waves that the mesh misses, so their shares, and those of the lowest frequencies, depend on the mesh.", "Tunnelling between branches is in the conductivity, and is left out of the shares of the heat and of the medians.", "An element's sites are numbered in the order in which the structure lists them.", "Wavevectors q are in the reciprocal axes of the conventional cell.", "The values leave out spin–orbit coupling.", "The remaining notes are on the crystal's structure and ground state.", "The gap in r²SCAN+rVV10 is typically 20 to 30% too narrow, by our tests."], "values": {"conductivity_W_per_m_K": 2.2, "conductivity_by_axis_W_per_m_K": {"a": 2.7, "b": 2.0, "c": 1.7}, "principal_conductivities_W_per_m_K": [1.6, 2.1, 2.8], "isotopically_pure_conductivity_W_per_m_K": 2.2, "conductivity_in_100_nm_grains_W_per_m_K": 1.7, "conductivity_by_axis_within_one_100_nm_grain_W_per_m_K": {"a": 2.1, "b": 1.5, "c": 1.3}, "frequency_below_which_heat_is_carried_in_100_nm_grains_cm-1": {"50%": 44, "90%": 182}, "percent_of_heat_by_the_lowest_three_branches_in_100_nm_grains": 64, "lattice_thermal_diffusivity_mm2_per_s": 0.94, "isochoric_heat_capacity_MJ_per_m3_K": 2.31, "heat_carriers": {"median_free_path_nm": 32, "median_speed_km_per_s": 2.4, "median_lifetime_ps": 11, "percent_of_heat_capacity_that_carries_half_the_heat": 0.45}, "frequency_below_which_heat_is_carried_cm-1": {"50%": 38, "90%": 118}, "percent_of_heat_by_frequency_cm-1": {"0 to 25": 18, "25 to 50": 50, "50 to 75": 15, "75 to 100": 4, "100 to 125": 2, "125 to 150": 1, "150 to 175": 1, "175 to 200": 1, "200 to 225": 1, "225 to 250": 1, "over 250": 5}, "percent_of_heat_by_branch": {"1": 25, "2": 30, "3": 18, "4": 5, "5": 2, "6": 2, "7 to 120": 17}, "modes_that_carry_the_most_heat": [{"branch": 3, "at": "q = (1/7, 0, 0)", "equivalent_wavevectors": 2, "frequency_cm-1": 37, "speed_km_per_s": 4.6, "lifetime_ps": 21, "percent_of_heat": 5.2}, {"branch": 2, "at": "q = (1/7, 0, 0)", "equivalent_wavevectors": 2, "frequency_cm-1": 23, "speed_km_per_s": 3.0, "lifetime_ps": 47, "percent_of_heat": 4.8}, {"branch": 3, "at": "q = (0, 1/5, 0)", "equivalent_wavevectors": 2, "frequency_cm-1": 37, "speed_km_per_s": 4.2, "lifetime_ps": 19, "percent_of_heat": 4.4}, {"branch": 1, "at": "q = (0, 1/5, 0)", "equivalent_wavevectors": 2, "frequency_cm-1": 19, "speed_km_per_s": 2.4, "lifetime_ps": 52, "percent_of_heat": 3.7}, {"branch": 1, "at": "q = (0, 0, 1/3)", "equivalent_wavevectors": 2, "frequency_cm-1": 24, "speed_km_per_s": 2.4, "lifetime_ps": 32, "percent_of_heat": 3.7}, {"branch": 2, "at": "q = (0, 0, 1/3)", "equivalent_wavevectors": 2, "frequency_cm-1": 29, "speed_km_per_s": 2.6, "lifetime_ps": 24, "percent_of_heat": 3.2}, {"branch": 2, "at": "q = (1/7, 1/5, 0)", "equivalent_wavevectors": 2, "frequency_cm-1": 26, "speed_km_per_s": 2.9, "lifetime_ps": 27, "percent_of_heat": 2.8}, {"branch": 3, "at": "q = (0, 0, 1/3)", "equivalent_wavevectors": 2, "frequency_cm-1": 41, "speed_km_per_s": 3.3, "lifetime_ps": 11, "percent_of_heat": 2.5}], "heat_capacity_weighted_anharmonic_linewidth_percent_of_frequency": 2.6, "cubic_forces_at_classical_thermal_displacements_percent_of_harmonic": 15, "four_phonon_percent_of_heat_carrying_phonons_scattering": 7, "tunnelling_percent_of_conductivity": 20}, "structure": {"cell": {"a": 6.598, "b": 8.531, "c": 10.371, "alpha": 86.46, "beta": 86.27, "gamma": 74.06}, "sites": [["Sc", "2i", 0.0105, 0.2548, 0.2463], ["Sc", "2i", 0.4478, 0.9563, 0.8093], ["Te", "2i", 0.1432, 0.86, 0.0991], ["Te", "2i", 0.1648, 0.2983, 0.6374], ["Te", "2i", 0.2657, 0.8984, 0.478], ["Te", "2i", 0.2888, 0.3813, 0.9745], ["Te", "2i", 0.4545, 0.4114, 0.2992], ["O", "2i", 0.0256, 0.8543, 0.5666], ["O", "2i", 0.0471, 0.3286, 0.0509], ["O", "2i", 0.0673, 0.7721, 0.2827], ["O", "2i", 0.0785, 0.5126, 0.6962], ["O", "2i", 0.1422, 0.0022, 0.9111], ["O", "2i", 0.2301, 0.0171, 0.1844], ["O", "2i", 0.3051, 0.7309, 0.7784], ["O", "2i", 0.3192, 0.2444, 0.2915], ["O", "2i", 0.3367, 0.0072, 0.6148], ["O", "2i", 0.3543, 0.2178, 0.7703], ["O", "2i", 0.3504, 0.4932, 0.1171], ["O", "2i", 0.449, 0.6854, 0.5193], ["O", "2i", 0.4794, 0.1763, 0.0152]], "relaxed_in": "r²SCAN+rVV10", "starting_structure": "a calculated one from the Materials Project"}, "ground_state": {"method": "r²SCAN+rVV10", "program": "dft", "energy_above_hull_meV_per_atom": 0, "magnetic_order": "none"}, "notes_on_the_results": {"notes": ["The direction of the lowest principal value lies 30° from c.", "The conductivity would be 7% higher without four-phonon scattering, and unchanged in the relaxation-time approximation.", "Our own correction for the longest sound waves, which phono3py's mesh samples poorly, gives 17% of the conductivity.", "The grains' walls are taken to scatter every phonon. The conductivity in grains includes 0.43 W/(m K) of tunnelling, which was calculated again with the walls' scattering added to the modes' widths. The values by axis within one grain include tunnelling.", "Tunnelling isn't calculated again for the mean values without four-phonon scattering and with one isotope of each element, but is held at 0.43 W/(m K).", "By the fitted force constants, the lowest optical mode at Γ is 60 cm⁻¹, with 68% of its kinetic energy on Te (34% on Te5 and 14% on Te2), 19% on O and 13% on Sc; and the lowest mode of the waves that double the cell, at q = (0, 0, 1/2), is 34 cm⁻¹, moving the atoms mostly along b, with 70% of its kinetic energy on Te (23% on Te4 and 17% on Te1) and 21% on O. Under 40 cm⁻¹ the fit can be off by tens of cm⁻¹, and can hide a weak instability. A mode can be low because its atoms are heavy, so these shares needn't show which atom is held most loosely.", "A separate calculation of its harmonic spectrum, by frozen waves, found no imaginary mode at its own wavevectors."]}, "run_times": {"this_property": ["Drawing of randomly displaced supercells: 8 s on 4 vCPUs (AMD EPYC).", "r²SCAN+rVV10 single point, 146 runs: from 6 s (120 atoms, 1 k-point) to 45 s (200 atoms, 4 k-points) on 16 vCPUs, summing to 48 min.", "r²SCAN DFPT permittivity and Born charges with their ground state (40 atoms, 18 k-points, further k-points of its own for the field's response): 37 s on 16 vCPUs (AMD EPYC).", "phono3py and FourPhonon, phonon Boltzmann transport with three-phonon scattering and randomly sampled four-phonon processes, after a fit of force constants to given forces (40 atoms, 105 three-phonon q-points): 59 min on 16 vCPUs (Intel Xeon).", "Together these used 29 vCPU-hours."]}}